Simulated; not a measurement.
{"formula": "CaO", "space_group": "Fm-3m", "property": "sound speeds, the Debye temperature, and rough estimates of the thermal conductivity", "method": {"name": "Christoffel's equation for sound, starting from the crystal as relaxed in optB86b-vdW", "program": "VASP 6.6.1", "run_in": "optB86b-vdW", "by_quantity": ["Debye temperature, longitudinal speed of sound, transverse speed of sound: optB86b-vdW, from the elastic constants"], "in_general": "The elastic constants, from strained cells in the ground state's own method, give the speeds and the Debye temperature. Cahill's model gives the conductivity of a glass, and Slack's formula a rough one for the crystal, with no scattering calculated and the anharmonicity guessed from Poisson's ratio. In our test on 51 measured crystals, with r²SCAN's elastic constants, Slack's was typically off by a factor of 2.6, either way. The ground state's own program gives the stresses. Our own scripts fit the elastic constants to them, and apply the published formulas."}, "values": {"longitudinal_sound_speed_of_a_polycrystal_in_km/s": 8.06, "shear_sound_speed_of_a_polycrystal_in_km/s": 4.86, "Debye_mean_of_the_sound_speeds_in_km/s": 5.37, "highest_sound_speed_in_any_direction_in_km/s": 8.21, "lowest_sound_speed_in_any_direction_in_km/s": 4.74, "acoustic_impedance_of_a_polycrystal_in_MRayl": 27.4, "Debye_temperature_from_the_elastic_constants_in_K": 668, "least_lattice_thermal_conductivity_at_300_K_by_Cahill's_model_in_W/(m_K)": 1.32, "lattice_thermal_conductivity_at_300_K_by_Slack's_formula_in_W/(m_K)": 76.4}, "structure": {"cell": {"a": 4.786}, "sites": [["Ca", "4a", 0, 0, 0], ["O", "4b", 0.5, 0.5, 0.5]], "relaxed_in": "optB86b-vdW", "starting_structure": "a measured one from the Crystallography Open Database"}, "notes_on_the_results": {"notes": ["Sound, from the elastic constants by VASP's optB86b-vdW: in a polycrystal 8.06 km/s lengthwise and 4.86 in shear, from a bulk modulus of 114 GPa, a shear modulus of 80.3 GPa and a density of 3.40 g/cm³. Its acoustic impedance is 27.4 MRayl.", "The three waves' speeds in km/s are 8.21, 4.74 and 4.74 along a. Over all directions they range from 4.74 to 8.21.", "Debye temperature: 668 K, from a mean speed of 5.37 km/s, which is over the single crystal's directions and weights the slowest waves most.", "Cahill's model gives 1.32 W/(m K) at 300 K for the conductivity that its lattice would have as a glass, which is roughly the least that it could have.", "Slack's formula gives 76 W/(m K) at 300 K, for 2 atoms in the primitive cell and a Grüneisen parameter of 1.34, which is only guessed from Poisson's ratio, 0.21. No scattering of phonons was calculated."]}, "run_times": {"this_calculation": ["The learned potential PET-OMat, finite-difference Hessian to precondition DFT's relaxation, 2 runs (2 atoms): 1 s each on 4 vCPUs (AMD EPYC).", "VASP, optB86b-vdW relaxation in a fixed cell for the elastic constants, 2 runs (2 atoms, 9×9×9 k-mesh, 1 step): 19 to 20 s each on 16 vCPUs.", "Together these used 11 vCPU-minutes."]}}